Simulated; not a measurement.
{"formula": "La3Fe4CmO12", "space_group": "Pm", "property": "magnetic ordering temperature, exchange couplings and magnons", "method": {"name": "r²SCAN linear response, with a classical Monte Carlo", "program": "The DFT code and UppASD 6.0.2", "known_error": "On insulators it came within a fifth of the measured ordering temperature for 10 of 16 in our first test, but within a quarter for only 3 of 11 in a second, where it gave 0.5 to 5 times the measured one."}, "notes": ["These values belong to the calculated collinear order, which may well not be the real one, and another order would have others.", "The spins are turned slightly, with all the electrons free to relax, and the energy is mapped on E = −Σ J e·e over pairs of unit vectors, so a positive J favours parallel spins.", "The response is on a k-mesh of 72 points, with 212 empty bands and a smearing of 0.05 eV.", "The response leaves out the U with which the crystal was relaxed.", "The Curie–Weiss temperature is much rougher than an ordering temperature, and can have the wrong sign where couplings compete.", "For Cr, Mn, Fe and Ni, r²SCAN's couplings are about 1.1 to 1.7 times too strong (judging by Alaei et al., arXiv:2504.15764). Classical spins order too low, which partly hides that in the temperature.", "An element's sites are numbered as they come in the structure.", "The remaining notes are on the crystal's structure and ground state.", "Nearly all the compounds of Cm from which the hull is built are copies of like elements' compounds, so a missing competing phase is likelier than usual.", "In our tests on oxides, the gap in r²SCAN with a U missed measured ones by 0.5 eV on average, and was about as often too wide as too narrow.", "With spin–orbit coupling a gap in r²SCAN+U is usually too narrow, so it needn't be nearer the real one than the gap without.", "r²SCAN+U can choose the wrong magnetic order, or give one to a crystal that really has none."], "caution": "The crystal's structure or ground state is in some doubt; see the notes after the results.", "values": {"curie_temperature_K": null}, "structure": {"cell": {"a": 5.525, "b": 7.847, "c": 5.599, "beta": 90.15}, "sites": [["La", "1a", 0, 0, 0], ["La", "1a", 0.4838, 0, 0.4963], ["La", "1b", 0.5005, 0.5, 0.5723], ["Fe", "2c", 0.4914, 0.252, 0.0339], ["Fe", "2c", 0.9937, 0.2514, 0.5367], ["Cm", "1b", 0.9804, 0.5, 0.0827], ["O", "1a", 0.5691, 0, 0.0494], ["O", "1a", 0.915, 0, 0.554], ["O", "1b", 0.0704, 0.5, 0.5075], ["O", "1b", 0.4001, 0.5, 0.0167], ["O", "2c", 0.2064, 0.2087, 0.2474], ["O", "2c", 0.283, 0.2091, 0.7444], ["O", "2c", 0.7088, 0.2936, 0.3189], ["O", "2c", 0.7841, 0.2977, 0.8262]], "relaxed_in": "r²SCAN+U (U = 2.5 eV on Fe)", "starting_structure": "a guess, made by putting other elements into another crystal's structure, with its cell estimated from like compounds, by learned potentials and a fit to DFT's volumes"}, "ground_state": {"method": "r²SCAN+U", "program": "dft", "energy_above_hull_meV_per_atom": 3, "magnetic_order": "ferrimagnetic", "kind_of_order_is_decided_in_this_method": false}, "notes_on_the_results": {"notes": ["Because of the f moments of Cm, none of the figures below is given as a value.", "In this calculation it is an insulator. Its spins are Fe1 4.71, Fe2 4.70 and Cm 6.98 μB, with what they induce around them. Spin–orbit coupling is left out, and the functional describes the f moments of Cm badly, so what follows may be far from the truth.", "The chief couplings in meV, each with the first atom's number of such neighbours and how their spins lie: Fe2–Cm −8.1 (1 at 3.20 Å, half opposed), −3.8 (1 at 3.63 Å, half opposed); Fe1–Cm −4.3 (1 at 3.34 Å, half opposed), −3.3 (1 at 3.44 Å, half opposed); Fe1–Fe1 −35.3 (1 at 3.89 Å, opposed), −33.9 (1 at 3.95 Å, opposed); Fe2–Fe2 −36.8 (1 at 3.90 Å, opposed), −34.2 (1 at 3.95 Å, opposed); Fe1–Fe2 −39.1 (1 at 3.91 Å, opposed), −36.2 (3 at 3.94 Å, opposed).", "All of one atom's couplings add up to: Fe1 +228, Fe2 +230, Cm +1.96 meV. In such a sum each counts as positive where it favours this order. The model fades them out between 7 and 14 Å, and each sum is of the faded ones, though the chief couplings are given whole. In the model, parallel spins lie 184 meV per spin above this order, with the structure held.", "Cooled in UppASD, the model ends in a spiral or canted state, 0.11 meV per spin below this order. That gain is 0.1% of the cooled state's energy. In that state the Fe2–Cm pairs at 3.20 Å that are parallel in this order have a mean cosine of −0.05, and the Fe2–Cm pairs at 3.20 Å that are opposed in this order have a mean cosine of −0.05.", "In a classical Monte Carlo (UppASD) the cooled state orders at 642 K, against 884 K in mean field. That state isn't the collinear order that was calculated. The Curie–Weiss temperature is −602 K for these classical spins. In a ferrimagnet the Curie–Weiss temperature describes only the susceptibility far above the transition, and says little about the transition itself.", "With the same couplings, quantum spins that all had one S would have mean-field and Curie–Weiss temperatures (S + 1)/S times as large as these classical ones. But the model's moments differ in size, and if the real spins do too, no such factor holds.", "The remaining notes are on the crystal's structure and ground state.", "The magnetic order is undecided, since most of the net moment is that of Cm spins, alone or in chains or layers, on which the other spins' couplings largely cancel, and no order was obtained that differs only in that these alternate."]}, "run_times": {"this_property": ["r²SCAN single point (20 atoms, 64 k-points, spin-polarised, light settings): 70 s on 16 vCPUs (Intel Xeon).", "r²SCAN single point with exchange couplings (20 atoms, 72 k-points, spin-polarised): 6.3 min on 16 vCPUs (AMD EPYC).", "UppASD, classical Heisenberg Monte Carlo temperature scan with the model's ground state and spin waves (5 spins and 561 couplings per cell, supercells of some thousands of spins): 29 s on 16 vCPUs (AMD EPYC).", "Together these used 2.1 vCPU-hours."]}}